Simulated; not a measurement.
{"formula": "Pb7Bi4Se13", "space_group": "C2/m", "property": "relaxed structure and ground state", "method": {"name": "HSEsol", "program": "dft", "in_general": "The crystal is relaxed with density functional theory in a plane-wave PAW code, using HSEsol, a hybrid of PBEsol with a quarter of exact exchange at short range, with spin. DFT starts from a learned potential's guess (PET-MAD or PET-OMat) where that lies near the starting structure, and from the starting structure too where the guess goes far. A few collinear magnetic orders are tried wherever a moment survives, and the relaxation keeps the starting symmetry unless such an order lowers it. All this is at 0 K, for perfectly ordered crystals, without zero-point energy, spin–orbit coupling, a Hubbard U or long-range dispersion forces. Here r²SCAN relaxes each crystal first and searches its magnetic orders. HSEsol then relaxes it again on a coarser k-mesh, and its energy is corrected to the usual mesh by the change that r²SCAN shows between the two. In HSE06, where we tested it, that leaves an error of about 2 meV per atom in an insulator, and up to 20 in a metal. Where both functionals give a crystal no moments and a gap of over 0.15 eV, and r²SCAN shows that the coarser mesh displaces its structure, that is corrected in the same way.", "caveats": ["Spin–orbit coupling, which is left out, may narrow or close this gap. In our tests on 266 insulators with bismuth, pooled over methods from PBE and r²SCAN to hybrids and G₀W₀, it took 0.45 eV off the gap in the median, and up to 1.7.", "HSEsol keeps HSE06's screening length, which HSE06's authors chose partly by its agreement with 13 solids' measured band gaps, and this crystal may have been among them.", "The real crystal has Pb and Bi partly mixed. This is an ordered model of it."]}, "structure": {"cell": {"a": 13.978, "b": 4.196, "c": 23.47, "beta": 96.71}, "sites": [["Pb", "2a", 0, 0, 0], ["Pb", "4i", 0.1467, 0, 0.5418], ["Pb", "4i", 0.2605, 0, 0.2856], ["Pb", "4i", 0.4787, 0, 0.1625], ["Bi", "4i", 0.2575, 0, 0.9137], ["Bi", "4i", 0.4404, 0, 0.6234], ["Se", "2d", 0, 0.5, 0.5], ["Se", "4i", 0.0774, 0, 0.6519], ["Se", "4i", 0.1204, 0, 0.1175], ["Se", "4i", 0.1521, 0, 0.8072], ["Se", "4i", 0.2087, 0, 0.4082], ["Se", "4i", 0.3673, 0, 0.0405], ["Se", "4i", 0.3831, 0, 0.7313]], "relaxed_in": "HSEsol", "starting_structure": "a calculated one from the Materials Project", "before_relaxation": {"space_group": "C2/m", "cell": {"a": 14.303, "b": 4.3, "c": 23.938, "beta": 97.31}, "sites": [["Pb", "2a", 0, 0, 0], ["Pb", "4i", 0.1465, 0, 0.542], ["Pb", "4i", 0.2673, 0, 0.2819], ["Pb", "4i", 0.4892, 0, 0.1632], ["Bi", "4i", 0.2515, 0, 0.9133], ["Bi", "4i", 0.4385, 0, 0.6227], ["Se", "2d", 0, 0.5, 0.5], ["Se", "4i", 0.0767, 0, 0.6525], ["Se", "4i", 0.1264, 0, 0.1182], ["Se", "4i", 0.1423, 0, 0.8068], ["Se", "4i", 0.2078, 0, 0.4104], ["Se", "4i", 0.3684, 0, 0.0399], ["Se", "4i", 0.3769, 0, 0.7303]]}}, "values": {"volume_Å3_per_atom": 28.48, "density_g_per_cm3": 8.05, "formation_energy_eV_per_atom": -0.507, "band_gap_eV": 0.85, "least_direct_gap_eV": 0.85, "magnetic_order": "none"}, "notes_on_the_results": {"notes": ["Relaxed Pb₇Bi₄Se₁₃: space group C2/m, 24 atoms in the primitive cell, 28.48 Å³ per atom, 8.05 g/cm³", "Neighbours: Pb1, Pb2 and Pb4 have 6 Se at 2.87 to 3.35 Å [PbSe₆ octahedron, uneven bonds, angles 83 to 99°]. Pb3 has 7 Se at 2.90 to 3.36 Å. Bi1 and Bi2 have 6 Se at 2.74 to 3.18 Å [BiSe₆ octahedron, uneven bonds, angles 84 to 95°]. Se1 has 4 Pb at 3.02 Å and 2 Bi at 3.11 Å. Se2 has 3 Pb (1 at 2.87 and 2 at 3.30 Å) and 2 Bi at 2.87 Å. Se3 has 2 Bi at 2.85 Å and 3 Pb (1 at 3.06 and 2 at 3.15 Å). Se4 has 1 Bi at 2.75 Å and 4 Pb (2 at 2.92 and 2 at 3.36 Å). Se5 has 2 Bi at 2.99 Å and 4 Pb (3 at 3.05 and 1 at 3.35 Å). Se6 has 3 Bi (2 at 3.01 and 1 at 3.18 Å) and 3 Pb (2 at 3.03 and 1 at 3.10 Å). Se7 has 1 Bi at 2.74 Å and 3 Pb (2 at 2.90 and 1 at 2.97 Å).", "DFT ends in this structure both from the starting structure and from a learned potential's guess. Those two relaxations were in r²SCAN, from whose result HSEsol went on.", "Formation energy: −0.507 eV per atom, from fcc Pb (space group Fm-3m), rhombohedral Bi (space group R-3m) and trigonal Se (space group P3_121).", "Magnetism: no moments.", "r²SCAN had relaxed the crystal to 29.84 Å³ per atom.", "Band gap (HSEsol): 0.85 eV, direct, at the zone-boundary point k = (1, 0, −0.5). Spin–orbit coupling, which is left out, may narrow or close this gap. In our tests on 266 insulators with bismuth, pooled over methods from PBE and r²SCAN to hybrids and G₀W₀, it took 0.45 eV off the gap in the median, and up to 1.7. On this structure r²SCAN's gap is 0.78 eV, and direct. Here k is in the reciprocal axes of the conventional cell."]}, "run_times": {"this_calculation": ["The learned potential PET-MAD, first guess at the structure, which DFT may not use (24 atoms): 15 s on 4 vCPUs (AMD EPYC).", "r²SCAN single point, 4 runs (24 atoms): from 35 s (15 k-points) to 78 s (96 k-points) on 4 vCPUs (Intel Xeon), summing to 3.5 min.", "r²SCAN single point (24 atoms, 60 k-points): 22 s on 16 vCPUs (Intel Xeon).", "r²SCAN relaxation (24 atoms, 40 k-points, 8 steps): 45 s on 16 vCPUs (Intel Xeon).", "r²SCAN relaxation (24 atoms, 20 k-points, 7 steps): 1.8 min on 4 vCPUs (Intel Xeon Platinum 8259CL).", "HSEsol relaxation (24 atoms, 15 k-points, 7 steps): 37 min on 32 vCPUs (Intel Xeon).", "r²SCAN single point with band energies (24 atoms, 40 k-points, bands at 98 k-points): 56 s on 16 vCPUs (AMD EPYC).", "r²SCAN single point with band energies, 2 runs (24 atoms, 40 k-points): 46 s (bands at 39 k-points) and 59 s (bands at 11 k-points) on 4 vCPUs.", "HSEsol single point with band energies (24 atoms, 20 k-points, bands at 7 k-points): 12 min on 32 vCPUs (Intel Xeon).", "Together these used 28 vCPU-hours."]}}